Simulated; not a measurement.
{"title": "In(CH₃)₃(g) → In(CH₃)₂* + CH₃*, at an adatom and the nearest rest atom (bare In and bare In) on InN(0001)-2×2 with In adatoms", "sort": "dissociative adsorption", "process": "epitaxy on InN from the vapour, or its doping, pretreatment or contamination", "equation": "In(CH₃)₃(g) → In(CH₃)₂* + CH₃*", "surface": "InN(0001)-2×2 with In adatoms: the face that ends in In, with one adatom over a second-layer atom (the T4 site) and one rest atom in each 2×2 unit. It is clean. The site is an adatom and the nearest rest atom (In and In), which are bare. In the equation, * marks a group on the surface.", "molecules": ["trimethylindium"], "series": [{"series": "dissociative adsorption, as the crystal changes (reaction: In(CH₃)₃(g) → In(CH₃)₂* + CH₃*; face: (0001)-2×2 with metal adatoms; cover of the other sites: none; site: an adatom and the nearest rest atom)", "what_changes": "the crystal", "here": "InN, at an adatom and the nearest rest atom (bare In and bare In)"}, {"series": "dissociative adsorption, as the reaction changes (crystal: InN; face: (0001)-2×2 with metal adatoms; cover of the other sites: none; at an adatom and the nearest rest atom (bare In and bare In))", "what_changes": "the reaction", "here": "In(CH₃)₃(g) → In(CH₃)₂* + CH₃*"}, {"series": "dissociative adsorption, as the face changes (reaction: In(CH₃)₃(g) → In(CH₃)₂* + CH₃*; crystal: InN; cover of the other sites: none)", "what_changes": "the face", "here": "(0001)-2×2 with metal adatoms, at an adatom and the nearest rest atom (bare In and bare In)"}], "method": {"slab": "The slab has 8 atomic layers, and was built at the bulk's r²SCAN+rVV10 lattice constants. Its lowest two layers are held, as is the underside's ending of H on three dangling bonds in four and BF₃ on the fourth. The top's reconstruction and cover were chosen, and weren't tested against others. For this record DFT relaxed all but the 45 held atoms of the slab's 120 (In₅₁B₃N₄₈H₉F₉), in a periodic cell of 12.25 by 12.25 Å at 120° (1.30 nm²) that is 30 Å high.", "dft": "Plane-wave PAW DFT in our DFT code, with a cutoff of 570 eV (around which the plane waves fade out), a 2×2 mesh of k-points shifted from Γ by 0.5 and 0.5 of a step, Gaussian smearing of 0.02 eV and a dipole correction. Each gas is one molecule in a box, at the same cutoff. Structures were converged on r²SCAN+rVV10's own forces, to 0.03 eV/Å unless a doubt says otherwise, by our optimiser, in which a learned potential only chooses the next point. Each energy is then a single point with a search for lower electronic states, magnetic ones included. The values in HSE06-D3(BJ), rev-vdW-DF2 and RPBE are such single points on r²SCAN+rVV10's structures, and not those methods' own minima or saddles. RPBE has no dispersion term, so can put a state that dispersion binds, as it does a large adsorbed molecule, far too high.", "search": "Paths were searched with the potential PET-MAD (PET-MAD-S 1.6, learned from r²SCAN without spin), with D3(BJ) added. From 2 choices of reacting atoms it relaxed 240 poses with the bonds half made, tried to climb from 48 of them to saddles, and drove the bonds from 78 other starts, and found 21 paths, repeats included. The choices were of these sorts: In(CH₃)₂ goes to the In adatom and CH₃ to the In rest atom; In(CH₃)₂ goes to the In rest atom and CH₃ to the In adatom. 2 of the lowest paths were then tried in DFT. A path, or another reaction altogether, may exist.", "warnings": "The optimiser's points go through the program's interface for dynamics, which can warn of a trajectory's energy whenever the search jumps to an unrelated structure. A real change of electronic state at a given structure shows against its single point, and is then listed as a doubt."}, "known_errors": ["This sort of step missed our check against measurements. Against 3 measured activation energies of hydrides' and HCl's sticking on Si(001) and Ge(001), with zero-point terms added and the lowest of our mechanisms for each, r²SCAN+rVV10 was off by 0.33 eV on average (98% of their mean size), and too low in each. On the same structures the error was 0.26 eV (77%) in HSE06-D3(BJ), 0.21 eV (62%) in rev-vdW-DF2, 0.19 eV (57%) in RPBE. An apparent activation energy of sticking is only a rough measure of the saddle's energy from the gas.", "In 94 random steps of this kind, a second search with two to four times the tries found a path more than 0.1 eV lower, or one with no barrier, in 6, where barriers averaged 1.0 eV. Six slower ones hadn't ended, and neither search can find a mechanism that wasn't among its routes.", "On our structures, mostly of non-metals, VASP's single points repeated 133 of r²SCAN+rVV10's barriers to 0.008 eV on average (1% of their mean size), and 159 reaction energies to 0.012 eV (1%). A finer k-mesh moved such values by under 0.01 eV on average (under 1%), and by 0.17 eV at most.", "Energies are electronic ones, extrapolated to no smearing, with no zero-point, thermal or entropy terms and no spin–orbit coupling. They hold for this slab and coverage, and the slab's size wasn't varied for this case."], "doubts": ["Some of these results are doubtful; see the notes after them."], "reacting_bonds": {"where_the_product's_search_began": "In(CH₃)₂ goes to the In adatom and CH₃ to the In rest atom", "bonds_to_form": ["In121–In119", "C122–In3"], "bonds_to_break": ["In121–C122"]}, "outcome": "No path for this step was found, so the barrier is unknown. One search ended thus: “It reacted in another way first.” The product is the lowest that a separate search with the potential found, relaxed by DFT.", "values": [{"quantity": "barrier", "definition": "No path was found.", "eV": null}, {"quantity": "reaction energy, with further reactions", "definition": "The energy of the surface after the step less that of the reactants apart. It's negative where the step releases energy. It isn't that of the equation as written, since other bonds have changed too (in the surface after the step, In6–In121, In7–In121, In8–C130 and In10–In121 formed, and In121–C130 parted).", "eV": null, "withheld_because": ["The surface after the step isn't the equation's product, since In121–In119 parted again as it relaxed."]}], "notes": ["In rev-vdW-DF2 the atoms' moments differ much from r²SCAN+rVV10's in the surface before the step.", "In RPBE the atoms' moments differ much from r²SCAN+rVV10's in the surface before the step."], "states": {"about": "All of these are r²SCAN+rVV10's, unless a key names another method. An atom's number is its place in the cell, and a bonded neighbour is any atom within about 1.3 times the sum of the covalent radii, which at a saddle can be a mere contact. Stiff vibrations are the harmonic ones above 1300 cm⁻¹, of the atoms around the reacting bonds alone. A slab's gap and edges are those of the whole thin slab at its k-points, surface states and underside included, so they aren't the material's own. Those points omit Γ, so they can overstate even the slab's gap, and serve only to compare states. Where a molecule has no bound empty level, its LUMO is a state of its box. The dipole is the whole cell's, and is positive where its positive end is on top.", "in_order": [{"state": "the surface before the step", "is": "a minimum", "bonded_neighbours_Å": {"In3": "N17 2.11, N15 2.11, N13 2.11", "In119": "In1 2.82, In4 2.84, In6 2.84"}, "bader_charges_e": {"In3": 1.45, "In119": 0.04}, "gap_eV": {"r²SCAN+rVV10": 0.1, "HSE06-D3(BJ)": 0.28}, "band_edges_from_the_vacuum_eV": {"r²SCAN+rVV10": {"highest_filled": -4.46, "lowest_empty": -4.36}, "HSE06-D3(BJ)": {"highest_filled": -4.49, "lowest_empty": -4.21}}, "dipole_e_Å": 1.6}, {"state": "the arriving gas", "is": "a molecule of InC₃H₉", "lengths_Å": {"In121–C122": 2.17}, "stiff_vibrations_per_cm": [1450, 1453, 3033, 3107, 3128], "bonded_neighbours_Å": {"In121": "C122 2.17, C126 2.17, C130 2.17", "C122": "H124 1.09, H125 1.09, H123 1.09, In121 2.17"}, "bader_charges_e": {"In121": 1.23, "C122": -0.38}, "homo_lumo_gap_eV": {"r²SCAN+rVV10": 4.76, "HSE06-D3(BJ)": 5.4}}, {"state": "the surface after the step", "is": "a minimum", "lengths_Å": {"In121–In119": 4.14, "C122–In3": 2.18, "In121–C122": 4.17}, "stiff_vibrations_per_cm": [1432, 1436, 3011, 3097, 3112], "bonded_neighbours_Å": {"In3": "C122 2.18, N17 2.19, N15 2.20, N13 2.20", "In119": "In1 2.84, In4 2.84, In6 2.99", "In121": "C126 2.17, In10 2.99, In6 3.01, In7 3.02", "C122": "H124 1.09, H123 1.09, H125 1.09, In3 2.18"}, "bader_charges_e": {"In3": 1.45, "In119": 0.14, "In121": 0.46, "C122": -0.38, "sum over the atoms from the gas": -0.78}, "gap_eV": {"r²SCAN+rVV10": 0.18, "HSE06-D3(BJ)": 0.43}, "band_edges_from_the_vacuum_eV": {"r²SCAN+rVV10": {"highest_filled": -4.42, "lowest_empty": -4.24}, "HSE06-D3(BJ)": {"highest_filled": -4.51, "lowest_empty": -4.08}}, "dipole_e_Å": 1.71, "other_bonds_since_the_reactants": "In6–In121, In7–In121, In8–C130 and In10–In121 formed, and In121–C130 parted"}]}, "structures": {"about": "Positions in Å of the reacting groups and the atoms that hold them, with the vacuum along +z. The slab is periodic in its plane, so two bonded atoms may be printed a cell apart. The minima and saddles are r²SCAN+rVV10's.", "the surface before the step": "In1 4.09 0.00 17.43; In3 1.02 1.77 16.97; In4 7.15 1.78 17.42; In6 4.09 3.54 17.41; In7 1.02 5.32 17.42; In8 7.15 5.31 16.97; In10 4.08 7.08 17.43; N13 2.06 -0.03 16.59; N15 -1.06 1.77 16.59; N17 2.06 3.57 16.60; In119 5.10 1.76 19.38", "the surface after the step": "In1 4.01 0.02 17.38; In3 1.01 1.77 17.43; In4 7.16 1.84 17.36; In6 4.06 3.60 17.31; In7 1.08 5.28 17.35; In8 7.16 5.31 17.43; In10 4.08 7.01 17.34; N13 2.01 -0.01 16.59; N15 -1.02 1.72 16.60; N17 2.02 3.50 16.54; In119 5.15 1.71 19.36; In121 3.10 5.30 19.59; C122 0.99 1.71 19.61; H123 1.49 0.80 19.96; H124 -0.04 1.73 19.97; H125 1.53 2.57 20.01; C126 3.14 5.30 21.76; H127 2.48 6.08 22.15; H128 2.80 4.33 22.13; H129 4.16 5.48 22.10; C130 7.21 5.31 19.61; H131 7.66 4.38 19.97; H132 7.79 6.16 19.96; H133 6.19 5.39 20.01"}, "notes_on_the_results": {"doubts": ["By the surface after the step, In6–In121, In7–In121, In8–C130 and In10–In121 formed, and In121–C130 parted too. The equation doesn't show that, and the energies include it.", "One of the potential's lowest adsorbed complexes reacted as DFT relaxed it, by this step or another, so there may be a way with no barrier, or a deeper well before the saddle."]}, "run_times": ["relaxations with the learned potential PET-MAD and D3(BJ) (120 atoms): 31 s on 8 vCPUs (AMD EPYC).", "search for the step's paths with the learned potential PET-MAD and D3(BJ), 2 runs (133 atoms): 6,902 to 6,974 s each on 16 vCPUs (AMD EPYC, Intel Xeon).", "r²SCAN+rVV10 relaxation in our DFT code, with the learned potential PET-MAD choosing the steps, 7 runs (120 to 133 atoms): 112 to 2,326 s each on 16 vCPUs (AMD EPYC, Intel Xeon).", "r²SCAN+rVV10 single point in our DFT code, with a search for lower electronic states, 7 runs (120 to 133 atoms): 415 to 1,886 s each on 16 vCPUs (AMD EPYC, Intel Xeon).", "r²SCAN+rVV10 relaxation of a molecule in our DFT code, with the learned potential PET-MAD choosing the steps (13 atoms): 29 s on 8 vCPUs (AMD EPYC).", "r²SCAN+rVV10 single point of a molecule in our DFT code, with a search for lower electronic states (13 atoms): 27 s on 8 vCPUs (AMD EPYC).", "r²SCAN+rVV10 search for saddles and their ends in our DFT code, with the learned potential PET-MAD choosing the steps, 2 runs (133 atoms): 4,341 to 10,407 s each on 16 vCPUs (AMD EPYC, Intel Xeon).", "search for the lowest product with the learned potential PET-MAD and D3(BJ) (133 atoms): 602 s on 16 vCPUs (AMD EPYC).", "rev-vdW-DF2 single point of a molecule in our DFT code, with a search for lower electronic states (13 atoms): 19 s on 8 vCPUs (AMD EPYC).", "RPBE single point of a molecule in our DFT code, with a search for lower electronic states (13 atoms): 12 s on 8 vCPUs (AMD EPYC).", "HSE06-D3(BJ) single point of a molecule in our DFT code, with a search for lower electronic states (13 atoms): 27 s on 8 vCPUs (AMD EPYC).", "rev-vdW-DF2 single point in our DFT code, with a search for lower electronic states, 2 runs (120 to 133 atoms): 359 to 368 s each on 16 vCPUs (AMD EPYC).", "RPBE single point in our DFT code, with a search for lower electronic states, 2 runs (120 to 133 atoms): 281 to 846 s each on 16 vCPUs (AMD EPYC, Intel Xeon).", "HSE06-D3(BJ) single point in our DFT code, with a search for lower electronic states, 2 runs (120 to 133 atoms): 36 to 43 s each on one H100.", "r²SCAN+rVV10 force constants by finite differences in our DFT code, 2 runs (120 to 133 atoms): 1,024 to 3,171 s each on 16 vCPUs (AMD EPYC, Intel Xeon).", "r²SCAN+rVV10 force constants by finite differences in our DFT code (13 atoms): 262 s on 8 vCPUs (AMD EPYC)."]}